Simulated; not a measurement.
{"material": "amorphous Si₁O₁.₇₁N₀.₁₉ on GaSb", "family": "amorphous insulators on silicon, germanium and other cubic channels", "design": {"channel": "GaSb", "host": "Si", "guest": null, "share": 0.4, "nitrogen": 0.1}, "what": "one periodic stack of amorphous Si₁O₁.₇₁N₀.₁₉ and GaSb(001), with two interfaces", "formula": "Ga48N12O116Sb40Si61", "method": "A stack is periodic, with two abrupt interfaces on GaSb(001), and has no native oxide, interlayer, hydrogen or fixed charge. Both of the channel's faces end in Ga. The insulator has just enough extra anions to take the electrons of the faces' cut bonds. The insulator was melted and quenched between the faces by the learned potential PET-MAD, with every mass set to 25 u, under restraints that keep the channel whole, its back bonds free of anions, the anions apart and the film unpolarised. Then r²SCAN relaxed it for up to about eight steps at one k-point, with the channel's inner planes held, and lined up the two sides by the potentials at their atoms. The insulator's edges are medians over 6 cells of the glass alone, which PET-MAD quenched and r²SCAN relaxed. They are from PBE0 with 1/ε∞ of exact exchange, in one snapshot of PET-MAD's zero-point and 300 K vibrations. The channel's edges are HSE06's at r²SCAN's lattice, with the valence edge raised as spin–orbit coupling raises r²SCAN's. The code is our DFT code, but for the channel's lattice and spin–orbit shift and the glass's ε∞, which are VASP's.", "check_against_measurements": {"summary": "This method failed its check, against internal photoemission from one group on 12 channels and photoemission from seven groups on silicon. Between channels, a change in the insulator's conduction edge over the channel's valence edge was 0.68 eV off (root mean square), where 0.5 was allowed and predicting no change gives 0.70. A change of insulator was 0.69 eV off for electrons, against 0.64, and 0.87 for holes, against 0.92. Without silica, both were about twice as far off as predicting no change. Against internal photoemission, the conduction edges of insulators other than silica lay 0.5 eV too low on silicon, on average, and 0.5 eV too high on germanium. Barriers for holes were 0.7 eV too high on average, and Al₂O₃'s and HfO₂'s on silicon 0.9 to 2.3 eV too high. Nine of the alloy channels weren't compared, SiGe among them. The channel's gap, which the barrier for electrons subtracts, is unchecked, as are the density, the permittivity and the bonds.", "properties": {}}, "caveats": ["The potential feels no long-range field, and it sets where the ions near the interface end up, and so the interface's dipole. Melting eight pairs again in r²SCAN moved their mean barriers by up to 0.7 eV, and the standard errors leave that out.", "A stack has a gap if r²SCAN gives it over 0.3 eV at its one k-point. The others are averaged in, and the mean is unsound if they are the majority.", "By our own rule, a cell is partly crystallised if its cations' strongest Bragg peak is over half a perfect crystal's. Glassy ones have 0.15 to 0.4 of it, and some lie between.", "The hybrid's gaps of these glasses can miss those of real films by about 2 eV either way. Silica's is 9.9 eV against a measured 8.9 (Afanas'ev and Stesmans, 2000)."], "this_stack": {"electron_barrier_ev": 4.273, "hole_barrier_ev": 3.756, "r2scan_gap_at_one_k_point_ev": 0.037}, "mean_of_all_stacks": {"electron_barrier_ev": 3.683, "hole_barrier_ev": 4.347, "percent_with_a_gap": 80.0}, "partly_crystallised": false, "strongest_bragg_peak_of_the_cations": 0.186, "mean_atom_of_the_channel_faces": {"bonds_to_insulator_anions": 1.875, "bonds_to_insulator_cations": 0.125, "bonds_along_the_face": 0.0, "share_with_under_four_bonds": 0.062}, "largest_force_left_ev_angstrom": 0.079, "quench_ps": 13.8, "structure_from_learned_potential": {"lattice_angstrom": [[12.272, 0.0, 0.0], [0.0, 12.272, 0.0], [0.0, 0.0, 33.673]], "sites_fractional": [["Ga", 0.9696, 0.9822, 0.4445], ["Ga", 0.252, 0.2355, 0.4622], ["Ga", 0.9661, 0.488, 0.4636], ["Ga", 0.2497, 0.7664, 0.4621], ["Ga", 0.5065, 0.0084, 0.4547], ["Ga", 0.7656, 0.3049, 0.4632], ["Ga", 0.4893, 0.4982, 0.4562], ["Ga", 0.7797, 0.7806, 0.4628], ["Sb", 0.1115, 0.3637, 0.4191], ["Sb", 0.3746, 0.1285, 0.409], ["Sb", 0.1154, 0.8596, 0.407], ["Sb", 0.3667, 0.6318, 0.4148], ["Sb", 0.6268, 0.3871, 0.4104], ["Sb", 0.86, 0.1425, 0.4128], ["Sb", 0.6246, 0.8651, 0.4138], ["Sb", 0.869, 0.6276, 0.4129], ["Ga", 0.9976, 0.2487, 0.3662], ["Ga", 0.2456, 0.9955, 0.3658], ["Ga", 0.9935, 0.7402, 0.3626], ["Ga", 0.241, 0.4937, 0.3696], ["Ga", 0.5026, 0.2508, 0.3644], ["Ga", 0.7446, 0.0006, 0.3673], ["Ga", 0.499, 0.7463, 0.3661], ["Ga", 0.7512, 0.5064, 0.3641], ["Sb", 0.125, 0.125, 0.3189], ["Sb", 0.375, 0.375, 0.3189], ["Sb", 0.125, 0.625, 0.3189], ["Sb", 0.375, 0.875, 0.3189], ["Sb", 0.625, 0.125, 0.3189], ["Sb", 0.875, 0.375, 0.3189], ["Sb", 0.625, 0.625, 0.3189], ["Sb", 0.875, 0.875, 0.3189], ["Ga", 0.0, 0.0, 0.2733], ["Ga", 0.25, 0.25, 0.2733], ["Ga", 0.0, 0.5, 0.2733], ["Ga", 0.25, 0.75, 0.2733], ["Ga", 0.5, 0.0, 0.2733], ["Ga", 0.75, 0.25, 0.2733], ["Ga", 0.5, 0.5, 0.2733], ["Ga", 0.75, 0.75, 0.2733], ["Sb", 0.125, 0.375, 0.2278], ["Sb", 0.375, 0.125, 0.2278], ["Sb", 0.125, 0.875, 0.2278], ["Sb", 0.375, 0.625, 0.2278], ["Sb", 0.625, 0.375, 0.2278], ["Sb", 0.875, 0.125, 0.2278], ["Sb", 0.625, 0.875, 0.2278], ["Sb", 0.875, 0.625, 0.2278], ["Ga", 0.0, 0.25, 0.1822], ["Ga", 0.25, 0.0, 0.1822], ["Ga", 0.0, 0.75, 0.1822], ["Ga", 0.25, 0.5, 0.1822], ["Ga", 0.5, 0.25, 0.1822], ["Ga", 0.75, 0.0, 0.1822], ["Ga", 0.5, 0.75, 0.1822], ["Ga", 0.75, 0.5, 0.1822], ["Sb", 0.125, 0.125, 0.1367], ["Sb", 0.375, 0.375, 0.1367], ["Sb", 0.125, 0.625, 0.1367], ["Sb", 0.375, 0.875, 0.1367], ["Sb", 0.625, 0.125, 0.1367], ["Sb", 0.875, 0.375, 0.1367], ["Sb", 0.625, 0.625, 0.1367], ["Sb", 0.875, 0.875, 0.1367], ["Ga", 0.0002, 0.0005, 0.0934], ["Ga", 0.2527, 0.2458, 0.0921], ["Ga", 0.018, 0.4829, 0.0897], ["Ga", 0.2446, 0.7537, 0.0883], ["Ga", 0.5029, 0.999, 0.0931], ["Ga", 0.7459, 0.2543, 0.0927], ["Ga", 0.4923, 0.5117, 0.0891], ["Ga", 0.7588, 0.7444, 0.0905], ["Sb", 0.1559, 0.3723, 0.0427], ["Sb", 0.3697, 0.1119, 0.0482], ["Sb", 0.1174, 0.8867, 0.0445], ["Sb", 0.3819, 0.6493, 0.0403], ["Sb", 0.633, 0.391, 0.0482], ["Sb", 0.8855, 0.1382, 0.0521], ["Sb", 0.641, 0.8895, 0.0505], ["Sb", 0.8894, 0.6134, 0.0483], ["Ga", 0.01, 0.2517, 0.0035], ["Ga", 0.2384, 0.01, 0.994], ["Ga", 0.0119, 0.7357, 0.0008], ["Ga", 0.2966, 0.5069, 0.9887], ["Ga", 0.51, 0.244, 0.0167], ["Ga", 0.7751, 0.0126, 0.0053], ["Ga", 0.508, 0.8135, 0.9978], ["Ga", 0.7539, 0.5177, 0.9978], ["O", 0.9153, 0.7224, 0.9593], ["O", 0.6365, 0.6056, 0.9895], ["O", 0.3765, 0.3633, 0.7857], ["O", 0.8822, 0.0784, 0.8939], ["Si", 0.6884, 0.0033, 0.8112], ["O", 0.6911, 0.257, 0.5054], ["O", 0.5953, 0.9225, 0.7961], ["O", 0.1535, 0.0636, 0.9014], ["Si", 0.9616, 0.6849, 0.6011], ["O", 0.7882, 0.4099, 0.7782], ["Si", 0.995, 0.8122, 0.872], ["O", 0.6591, 0.2338, 0.9014], ["O", 0.206, 0.1457, 0.9721], ["O", 0.8509, 0.3884, 0.642], ["Si", 0.5194, 0.6866, 0.5816], ["Si", 0.5817, 0.1891, 0.721], ["Si", 0.1175, 0.5009, 0.9198], ["Si", 0.4702, 0.1154, 0.5403], ["Si", 0.5387, 0.3436, 0.6524], ["Si", 0.8257, 0.8059, 0.9442], ["Si", 0.6686, 0.5013, 0.6037], ["Si", 0.0944, 0.8258, 0.6568], ["Si", 0.7099, 0.7999, 0.6889], ["O", 0.1578, 0.4731, 0.5937], ["Si", 0.4719, 0.5044, 0.9174], ["O", 0.1435, 0.7247, 0.9762], ["O", 0.7899, 0.4775, 0.948], ["Si", 0.839, 0.4046, 0.5479], ["Si", 0.1494, 0.0997, 0.7789], ["Si", 0.6354, 0.3478, 0.8777], ["O", 0.8946, 0.2901, 0.8282], ["Si", 0.1779, 0.328, 0.8679], ["Si", 0.1673, 0.732, 0.9292], ["O", 0.5565, 0.5634, 0.5962], ["O", 0.0534, 0.3554, 0.6331], ["O", 0.9223, 0.3664, 0.9891], ["O", 0.7665, 0.1256, 0.9563], ["Si", 0.3114, 0.6879, 0.547], ["Si", 0.4118, 0.3426, 0.518], ["O", 0.8611, 0.9111, 0.4801], ["O", 0.97, 0.9688, 0.5491], ["O", 0.3865, 0.8929, 0.8059], ["O", 0.6297, 0.066, 0.4758], ["O", 0.8448, 0.712, 0.5827], ["Si", 0.0811, 0.6825, 0.5205], ["Si", 0.5556, 0.2094, 0.8104], ["O", 0.2917, 0.2789, 0.8522], ["Si", 0.8504, 0.5138, 0.6582], ["N", 0.4402, 0.6809, 0.5415], ["N", 0.8539, 0.5035, 0.7111], ["Si", 0.8105, 0.6186, 0.7375], ["O", 0.586, 0.2394, 0.7656], ["O", 0.4513, 0.9251, 0.7359], ["Si", 0.97, 0.6141, 0.811], ["Si", 0.2573, 0.9839, 0.9069], ["Si", 0.0249, 0.4633, 0.6042], ["O", 0.7833, 0.0239, 0.7789], ["Si", 0.1834, 0.3679, 0.6231], ["O", 0.0493, 0.6576, 0.5664], ["O", 0.7602, 0.7121, 0.5094], ["O", 0.4218, 0.0075, 0.5171], ["O", 0.3764, 0.0445, 0.9128], ["N", 0.326, 0.5724, 0.801], ["O", 0.3942, 0.1316, 0.5787], ["O", 0.1898, 0.9944, 0.8043], ["O", 0.3158, 0.479, 0.7238], ["Si", 0.4192, 0.5911, 0.8387], ["O", 0.8259, 0.9127, 0.9712], ["Si", 0.189, 0.7635, 0.7121], ["O", 0.302, 0.3503, 0.4919], ["Si", 0.4291, 0.0051, 0.6985], ["O", 0.8791, 0.067, 0.7059], ["O", 0.7836, 0.1909, 0.6434], ["Si", 0.802, 0.1697, 0.6904], ["O", 0.0601, 0.7635, 0.699], ["Si", 0.8676, 0.3851, 0.7393], ["Si", 0.0058, 0.2794, 0.8019], ["O", 0.5912, 0.0332, 0.9238], ["O", 0.9671, 0.709, 0.8458], ["O", 0.0363, 0.1521, 0.7957], ["O", 0.5926, 0.2919, 0.6918], ["O", 0.2996, 0.7273, 0.9247], ["O", 0.1028, 0.9559, 0.6673], ["O", 0.8107, 0.2932, 0.5732], ["Si", 0.4182, 0.7369, 0.9034], ["Si", 0.5495, 0.8306, 0.6524], ["Si", 0.641, 0.1502, 0.9369], ["N", 0.6859, 0.8483, 0.6429], ["Si", 0.3263, 0.7154, 0.6343], ["O", 0.5451, 0.5847, 0.8225], ["O", 0.099, 0.3324, 0.8297], ["Si", 0.2626, 0.8928, 0.8205], ["O", 0.5115, 0.7394, 0.7731], ["Si", 0.3326, 0.2537, 0.8072], ["O", 0.405, 0.5063, 0.8755], ["Si", 0.2878, 0.9958, 0.5045], ["O", 0.3337, 0.6018, 0.6586], ["Si", 0.4871, 0.8681, 0.7763], ["O", 0.1893, 0.4495, 0.8844], ["Si", 0.0737, 0.9348, 0.5215], ["O", 0.7479, 0.8887, 0.7227], ["O", 0.4724, 0.449, 0.668], ["O", 0.2393, 0.2581, 0.6063], ["O", 0.3083, 0.9036, 0.4708], ["O", 0.4706, 0.1242, 0.7127], ["O", 0.803, 0.0858, 0.523], ["O", 0.864, 0.288, 0.9186], ["O", 0.9016, 0.6484, 0.7718], ["O", 0.1292, 0.0741, 0.7327], ["O", 0.2106, 0.8816, 0.7327], ["Si", 0.4745, 0.972, 0.9317], ["O", 0.877, 0.8505, 0.8996], ["O", 0.7364, 0.5624, 0.6399], ["Si", 0.1857, 0.9872, 0.7035], ["O", 0.7472, 0.4912, 0.5639], ["O", 0.7517, 0.9535, 0.8498], ["Si", 0.3684, 0.2504, 0.5972], ["O", 0.4052, 0.4593, 0.9554], ["N", 0.507, 0.6413, 0.9238], ["O", 0.0981, 0.5955, 0.8015], ["O", 0.2597, 0.4009, 0.6595], ["O", 0.1338, 0.2654, 0.9074], ["O", 0.8552, 0.4019, 0.4979], ["O", 0.4932, 0.439, 0.5043], ["O", 0.2392, 0.1958, 0.7816], ["Si", 0.8939, 0.3993, 0.9434], ["N", 0.2314, 0.7811, 0.6629], ["O", 0.7409, 0.4085, 0.8593], ["O", 0.4858, 0.9467, 0.6613], ["O", 0.9936, 0.4566, 0.9204], ["O", 0.7968, 0.7032, 0.7011], ["Si", 0.3792, 0.4829, 0.7651], ["N", 0.6899, 0.1104, 0.7123], ["O", 0.4468, 0.2612, 0.6353], ["O", 0.0919, 0.8205, 0.9036], ["N", 0.9989, 0.1532, 0.9576], ["O", 0.5786, 0.7666, 0.6964], ["O", 0.5978, 0.1029, 0.5511], ["O", 0.2001, 0.946, 0.5374], ["N", 0.644, 0.3692, 0.6204], ["O", 0.5757, 0.4254, 0.9096], ["O", 0.2399, 0.9226, 0.9495], ["O", 0.9844, 0.3515, 0.7615], ["Si", 0.1234, 0.1563, 0.9343], ["O", 0.0658, 0.0135, 0.4836], ["N", 0.2188, 0.6893, 0.5112], ["O", 0.2519, 0.1185, 0.4955], ["O", 0.2668, 0.907, 0.8685], ["O", 0.633, 0.7451, 0.5717], ["O", 0.5693, 0.1954, 0.9724], ["O", 0.7082, 0.7521, 0.9357], ["O", 0.5004, 0.5258, 0.753], ["O", 0.3024, 0.0282, 0.6884], ["O", 0.9763, 0.9263, 0.8476], ["Si", 0.8305, 0.406, 0.8243], ["Si", 0.5688, 0.6202, 0.7758], ["O", 0.0452, 0.8076, 0.5106], ["O", 0.9593, 0.4393, 0.5633], ["O", 0.4616, 0.2199, 0.5108], ["O", 0.4312, 0.1672, 0.812], ["O", 0.0233, 0.5933, 0.4938], ["O", 0.1161, 0.6269, 0.9075], ["Si", 0.6803, 0.1288, 0.5138], ["O", 0.6949, 0.6183, 0.7626], ["O", 0.4008, 0.712, 0.857], ["O", 0.8351, 0.2805, 0.7134], ["Si", 0.6011, 0.6925, 0.9562], ["O", 0.7688, 0.893, 0.5512], ["Si", 0.7698, 0.3039, 0.6191], ["O", 0.2214, 0.6712, 0.7431], ["Si", 0.8668, 0.9674, 0.8703], ["Si", 0.8522, 0.9651, 0.5264], ["Si", 0.3483, 0.484, 0.6772], ["O", 0.4565, 0.9485, 0.979], ["Si", 0.2139, 0.6536, 0.7909], ["O", 0.1693, 0.4865, 0.9634], ["Si", 0.8824, 0.1631, 0.9311], ["O", 0.2632, 0.7014, 0.5914], ["O", 0.395, 0.3487, 0.566], ["Si", 0.7515, 0.7625, 0.5539], ["N", 0.9602, 0.5682, 0.6306], ["O", 0.9132, 0.5084, 0.831], ["Si", 0.7753, 0.0131, 0.7306], ["O", 0.6358, 0.1155, 0.8269], ["N", 0.4601, 0.7543, 0.6232], ["O", 0.2081, 0.7729, 0.8128], ["O", 0.5628, 0.3133, 0.8398], ["O", 0.4768, 0.8541, 0.9095], ["O", 0.0111, 0.7935, 0.6227]]}, "structure_after_r2scan": {"lattice_angstrom": [[12.272, 0.0, 0.0], [0.0, 12.272, 0.0], [0.0, 0.0, 33.673]], "sites_fractional": [["Ga", 0.9705, 0.9833, 0.4426], ["Ga", 0.2656, 0.2401, 0.4551], ["Ga", 0.9652, 0.4873, 0.462], ["Ga", 0.2485, 0.7687, 0.459], ["Ga", 0.5078, 0.0078, 0.4529], ["Ga", 0.7656, 0.3037, 0.4605], ["Ga", 0.4715, 0.4851, 0.4554], ["Ga", 0.7827, 0.7785, 0.4606], ["Sb", 0.1129, 0.3652, 0.4184], ["Sb", 0.3795, 0.1224, 0.405], ["Sb", 0.1116, 0.8583, 0.4053], ["Sb", 0.3652, 0.631, 0.4138], ["Sb", 0.6211, 0.3859, 0.4098], ["Sb", 0.8607, 0.1431, 0.4116], ["Sb", 0.6238, 0.863, 0.4138], ["Sb", 0.8661, 0.6238, 0.4114], ["Ga", 0.9987, 0.2494, 0.3658], ["Ga", 0.2433, 0.993, 0.3649], ["Ga", 0.9901, 0.7365, 0.362], ["Ga", 0.2402, 0.495, 0.3691], ["Ga", 0.5049, 0.2516, 0.3635], ["Ga", 0.7427, 1.0, 0.3676], ["Ga", 0.4989, 0.7445, 0.3658], ["Ga", 0.7468, 0.5032, 0.3636], ["Sb", 0.125, 0.125, 0.3189], ["Sb", 0.375, 0.375, 0.3189], ["Sb", 0.125, 0.625, 0.3189], ["Sb", 0.375, 0.875, 0.3189], ["Sb", 0.625, 0.125, 0.3189], ["Sb", 0.875, 0.375, 0.3189], ["Sb", 0.625, 0.625, 0.3189], ["Sb", 0.875, 0.875, 0.3189], ["Ga", 0.0, 0.0, 0.2733], ["Ga", 0.25, 0.25, 0.2733], ["Ga", 0.0, 0.5, 0.2733], ["Ga", 0.25, 0.75, 0.2733], ["Ga", 0.5, 0.0, 0.2733], ["Ga", 0.75, 0.25, 0.2733], ["Ga", 0.5, 0.5, 0.2733], ["Ga", 0.75, 0.75, 0.2733], ["Sb", 0.125, 0.375, 0.2278], ["Sb", 0.375, 0.125, 0.2278], ["Sb", 0.125, 0.875, 0.2278], ["Sb", 0.375, 0.625, 0.2278], ["Sb", 0.625, 0.375, 0.2278], ["Sb", 0.875, 0.125, 0.2278], ["Sb", 0.625, 0.875, 0.2278], ["Sb", 0.875, 0.625, 0.2278], ["Ga", 0.0, 0.25, 0.1822], ["Ga", 0.25, 0.0, 0.1822], ["Ga", 0.0, 0.75, 0.1822], ["Ga", 0.25, 0.5, 0.1822], ["Ga", 0.5, 0.25, 0.1822], ["Ga", 0.75, 0.0, 0.1822], ["Ga", 0.5, 0.75, 0.1822], ["Ga", 0.75, 0.5, 0.1822], ["Sb", 0.125, 0.125, 0.1367], ["Sb", 0.375, 0.375, 0.1367], ["Sb", 0.125, 0.625, 0.1367], ["Sb", 0.375, 0.875, 0.1367], ["Sb", 0.625, 0.125, 0.1367], ["Sb", 0.875, 0.375, 0.1367], ["Sb", 0.625, 0.625, 0.1367], ["Sb", 0.875, 0.875, 0.1367], ["Ga", 0.9994, 0.0009, 0.0924], ["Ga", 0.2505, 0.2481, 0.0916], ["Ga", 0.0147, 0.4861, 0.0888], ["Ga", 0.2423, 0.7557, 0.0875], ["Ga", 0.4986, 0.0029, 0.0925], ["Ga", 0.7438, 0.2561, 0.0922], ["Ga", 0.4908, 0.5146, 0.0881], ["Ga", 0.7572, 0.7456, 0.0899], ["Sb", 0.1511, 0.3713, 0.0401], ["Sb", 0.3654, 0.1134, 0.0458], ["Sb", 0.1157, 0.887, 0.042], ["Sb", 0.3769, 0.6495, 0.0379], ["Sb", 0.6308, 0.3914, 0.0463], ["Sb", 0.8821, 0.1381, 0.0503], ["Sb", 0.6359, 0.8903, 0.0486], ["Sb", 0.8844, 0.613, 0.0457], ["Ga", 0.005, 0.2495, 0.0004], ["Ga", 0.2391, 0.0075, 0.9906], ["Ga", 0.0079, 0.7367, 0.9989], ["Ga", 0.2901, 0.5016, 0.9864], ["Ga", 0.5057, 0.2465, 0.0148], ["Ga", 0.7687, 0.0148, 0.003], ["Ga", 0.4982, 0.8121, 0.9973], ["Ga", 0.748, 0.5161, 0.9952], ["O", 0.9085, 0.7262, 0.9579], ["O", 0.6314, 0.6052, 0.9869], ["O", 0.3708, 0.361, 0.7825], ["O", 0.87, 0.0789, 0.8913], ["Si", 0.6862, 0.0024, 0.8073], ["O", 0.6948, 0.2543, 0.5032], ["O", 0.5907, 0.9261, 0.7908], ["O", 0.1453, 0.0614, 0.8978], ["Si", 0.9626, 0.6804, 0.5975], ["O", 0.7859, 0.4076, 0.7749], ["Si", 0.9862, 0.8118, 0.8693], ["O", 0.6501, 0.2312, 0.897], ["O", 0.2003, 0.1417, 0.9686], ["O", 0.8523, 0.386, 0.6381], ["Si", 0.5192, 0.68, 0.577], ["Si", 0.5791, 0.1841, 0.7171], ["Si", 0.1125, 0.4998, 0.9157], ["Si", 0.4749, 0.1123, 0.5358], ["Si", 0.5388, 0.3379, 0.6473], ["Si", 0.8183, 0.808, 0.9425], ["Si", 0.6703, 0.4966, 0.5999], ["Si", 0.0947, 0.821, 0.6529], ["Si", 0.7076, 0.7925, 0.6854], ["O", 0.158, 0.4677, 0.5909], ["Si", 0.4673, 0.505, 0.9148], ["O", 0.1365, 0.7212, 0.9725], ["O", 0.7865, 0.4791, 0.9453], ["Si", 0.8414, 0.3999, 0.5452], ["Si", 0.1473, 0.0972, 0.7745], ["Si", 0.6301, 0.3469, 0.8741], ["O", 0.891, 0.286, 0.8238], ["Si", 0.1728, 0.324, 0.865], ["Si", 0.1612, 0.7307, 0.9259], ["O", 0.5581, 0.5577, 0.5913], ["O", 0.0535, 0.3494, 0.6301], ["O", 0.9224, 0.3672, 0.9856], ["O", 0.7571, 0.1304, 0.954], ["Si", 0.3119, 0.6833, 0.5434], ["Si", 0.4303, 0.342, 0.5134], ["O", 0.8642, 0.9089, 0.4774], ["O", 0.9729, 0.969, 0.5462], ["O", 0.3819, 0.892, 0.8017], ["O", 0.6345, 0.0668, 0.4713], ["O", 0.8445, 0.7085, 0.5802], ["Si", 0.0825, 0.6841, 0.5168], ["Si", 0.5529, 0.2113, 0.8058], ["O", 0.2871, 0.2747, 0.8493], ["Si", 0.8501, 0.5107, 0.6552], ["N", 0.4402, 0.6731, 0.5366], ["N", 0.8516, 0.4998, 0.7077], ["Si", 0.8079, 0.6142, 0.7348], ["O", 0.5771, 0.2421, 0.7602], ["O", 0.4483, 0.9145, 0.7309], ["Si", 0.9661, 0.6125, 0.8085], ["Si", 0.2493, 0.9823, 0.9039], ["Si", 0.0252, 0.4579, 0.6016], ["O", 0.7844, 0.0136, 0.7754], ["Si", 0.1832, 0.3617, 0.6202], ["O", 0.0462, 0.6527, 0.5614], ["O", 0.767, 0.7084, 0.5068], ["O", 0.4254, 0.009, 0.5097], ["O", 0.3682, 0.0432, 0.9104], ["N", 0.3235, 0.5723, 0.7977], ["O", 0.3919, 0.1277, 0.572], ["O", 0.185, 0.9906, 0.7994], ["O", 0.316, 0.4761, 0.7202], ["Si", 0.4153, 0.5914, 0.8362], ["O", 0.8169, 0.919, 0.9669], ["Si", 0.1856, 0.7576, 0.7088], ["O", 0.3413, 0.36, 0.477], ["Si", 0.429, 0.9969, 0.6943], ["O", 0.8777, 0.062, 0.7022], ["O", 0.7849, 0.187, 0.6407], ["Si", 0.8014, 0.1664, 0.688], ["O", 0.0572, 0.76, 0.6946], ["Si", 0.8657, 0.3822, 0.7364], ["Si", 0.0028, 0.2756, 0.7982], ["O", 0.5822, 0.0346, 0.9229], ["O", 0.9597, 0.7097, 0.842], ["O", 0.0325, 0.1492, 0.7896], ["O", 0.5921, 0.2802, 0.6852], ["O", 0.2935, 0.7268, 0.9207], ["O", 0.105, 0.9512, 0.6623], ["O", 0.8139, 0.2883, 0.5703], ["Si", 0.4133, 0.7372, 0.9008], ["Si", 0.5472, 0.8222, 0.6482], ["Si", 0.6318, 0.1533, 0.9345], ["N", 0.6847, 0.8347, 0.6379], ["Si", 0.3252, 0.7075, 0.6306], ["O", 0.5411, 0.5829, 0.8197], ["O", 0.0962, 0.3261, 0.826], ["Si", 0.2584, 0.8914, 0.8171], ["O", 0.5121, 0.7379, 0.7697], ["Si", 0.329, 0.251, 0.8045], ["O", 0.3992, 0.5074, 0.8729], ["Si", 0.2875, 0.0029, 0.4995], ["O", 0.3341, 0.592, 0.6529], ["Si", 0.4836, 0.8657, 0.7731], ["O", 0.1826, 0.4471, 0.8799], ["Si", 0.0778, 0.9382, 0.5189], ["O", 0.7424, 0.8862, 0.7171], ["O", 0.4731, 0.442, 0.6641], ["O", 0.2367, 0.2532, 0.6009], ["O", 0.3013, 0.9102, 0.4656], ["O", 0.4701, 0.1158, 0.7083], ["O", 0.8067, 0.0822, 0.519], ["O", 0.8572, 0.289, 0.9157], ["O", 0.899, 0.6449, 0.7685], ["O", 0.1323, 0.0724, 0.7277], ["O", 0.2086, 0.8767, 0.7282], ["Si", 0.4663, 0.9712, 0.9297], ["O", 0.868, 0.8486, 0.8969], ["O", 0.7369, 0.5587, 0.636], ["Si", 0.1861, 0.9825, 0.6993], ["O", 0.7496, 0.487, 0.5601], ["O", 0.7434, 0.9525, 0.8468], ["Si", 0.365, 0.2463, 0.591], ["O", 0.4013, 0.4595, 0.9528], ["N", 0.5026, 0.6421, 0.9208], ["O", 0.0939, 0.5937, 0.7987], ["O", 0.2628, 0.3914, 0.6559], ["O", 0.1279, 0.2624, 0.9044], ["O", 0.858, 0.3988, 0.4949], ["O", 0.5147, 0.4391, 0.504], ["O", 0.2377, 0.1925, 0.7779], ["Si", 0.8901, 0.4001, 0.9404], ["N", 0.2296, 0.7712, 0.6593], ["O", 0.7375, 0.4054, 0.8558], ["O", 0.4889, 0.9405, 0.657], ["O", 0.9883, 0.4561, 0.916], ["O", 0.7955, 0.6982, 0.6977], ["Si", 0.3761, 0.4809, 0.7625], ["N", 0.6897, 0.1072, 0.71], ["O", 0.4477, 0.2588, 0.6274], ["O", 0.0851, 0.819, 0.8999], ["N", 0.991, 0.1513, 0.9542], ["O", 0.5772, 0.755, 0.691], ["O", 0.6013, 0.0953, 0.5471], ["O", 0.2044, 0.9543, 0.534], ["N", 0.6453, 0.3643, 0.6157], ["O", 0.5707, 0.4262, 0.9053], ["O", 0.2305, 0.9195, 0.9459], ["O", 0.9828, 0.3492, 0.7578], ["Si", 0.1161, 0.1533, 0.9314], ["O", 0.0697, 0.0158, 0.4806], ["N", 0.2201, 0.6887, 0.5074], ["O", 0.2577, 0.1281, 0.4912], ["O", 0.2615, 0.9077, 0.8648], ["O", 0.6312, 0.741, 0.566], ["O", 0.5579, 0.2051, 0.9682], ["O", 0.7006, 0.7546, 0.9338], ["O", 0.4979, 0.5231, 0.7503], ["O", 0.3032, 0.0188, 0.6825], ["O", 0.9666, 0.9263, 0.8451], ["Si", 0.8278, 0.4026, 0.8213], ["Si", 0.5662, 0.6173, 0.7733], ["O", 0.0512, 0.8112, 0.5075], ["O", 0.9626, 0.4341, 0.5598], ["O", 0.4724, 0.2174, 0.5065], ["O", 0.4296, 0.1663, 0.8084], ["O", 0.026, 0.6014, 0.4867], ["O", 0.1123, 0.6257, 0.903], ["Si", 0.6845, 0.1256, 0.5103], ["O", 0.6916, 0.6148, 0.7589], ["O", 0.3987, 0.7131, 0.8539], ["O", 0.8332, 0.2783, 0.71], ["Si", 0.5949, 0.6932, 0.9544], ["O", 0.7705, 0.8894, 0.548], ["Si", 0.7716, 0.2996, 0.6163], ["O", 0.2158, 0.6657, 0.7399], ["Si", 0.8576, 0.9666, 0.8684], ["Si", 0.855, 0.9617, 0.5241], ["Si", 0.3491, 0.477, 0.6738], ["O", 0.4442, 0.9448, 0.9766], ["Si", 0.2098, 0.6513, 0.7882], ["O", 0.1659, 0.4836, 0.9587], ["Si", 0.8733, 0.164, 0.9286], ["O", 0.2627, 0.6957, 0.5873], ["O", 0.3866, 0.3434, 0.5586], ["Si", 0.7525, 0.7586, 0.5512], ["N", 0.9603, 0.564, 0.6268], ["O", 0.9102, 0.5053, 0.8276], ["Si", 0.7744, 0.0083, 0.7274], ["O", 0.6384, 0.1193, 0.8198], ["N", 0.4585, 0.7482, 0.6182], ["O", 0.2047, 0.7715, 0.8088], ["O", 0.5602, 0.3156, 0.8348], ["O", 0.4709, 0.8552, 0.9062], ["O", 0.0147, 0.7899, 0.6175]]}, "definitions": "The barrier for holes is the channel's valence edge less the insulator's, and that for electrons is the insulator's conduction edge less the channel's. By our own rule, the glass's valence edge passes over one filled level for every 20 anions, which in oxides usually puts it 0.2 to 0.7 eV under the highest, and with nitrogen can put it further. Its conduction edge passes over up to as many empty levels that are spread over fewer than ten atoms.", "run_times": ["r²SCAN and HSE06 on the channel's crystal in our DFT code (8 atoms): 64 s on 16 vCPUs (AMD EPYC).", "melt, quench and vibrations of the glass with PET-MAD, 6 runs (119 atoms): 1,652 to 2,579 s each on 4 vCPUs (AMD EPYC).", "r²SCAN relaxation of the glass in our DFT code, 6 runs (119 atoms): 101 to 241 s each on 16 vCPUs (AMD EPYC, Intel Xeon).", "levels of the glass in our DFT code, once with HSE06 and twice with dielectric-dependent PBE0, 6 runs (119 atoms): 208 to 285 s each on 16 vCPUs (AMD EPYC).", "melt and quench of the insulator on the channel with PET-MAD, 10 runs (277 atoms): 861 to 5,136 s each on 16 vCPUs (AMD EPYC, Intel Xeon).", "r²SCAN relaxation of the stack in our DFT code, 10 runs (277 atoms): 436 to 780 s each on 16 vCPUs (AMD EPYC, Intel Xeon)."]}